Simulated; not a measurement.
{"material": "amorphous SiO₂/largely crystalline HfO₂ with an oxide layer of 75% Dy and 25% Ce", "family": "dipole layers between amorphous silica and largely crystalline hafnia", "design": {"dopant": "Ce", "codopant": "Dy", "share": 75}, "added_cations_1e14_per_cm2": {"Ce": 1.81, "Dy": 5.44}, "method": "Learned potentials made this structure. NEP89 quenched the two films, and PET-MAD relaxed them, and then, with every mass set to 25 u, melted the middle of the stack at 5000 K, held it at 3200 K for 4.5 ps, cooled it to 1400 K in 9 ps and then to 100 K, and relaxed it. r²SCAN in our DFT code at 500 eV (PAW, Γ point, dipole correction) then relaxed it for up to 12 steps, towards 0.12 eV/Å. Atoms tagged 0 stayed where the potentials put them, and those tagged 2 moved as one body. The undoped stacks' and crystalline oxides' values were calculated beforehand in our DFT code, with the same PAW files. A threshold shift is the vacuum step of a blank, which is the same stack with a layer of HfO₂, less this stack's. The learned potential is poor for open 4f shells, so it melted Y in place of Dy, and only the DFT relaxation tells the two apart. There Dy is trivalent, with its 4f electrons held in the core, so their levels are left out of the gap.", "check_against_measurements": "This method missed its check: for six elements, differences between mean shifts were 0.32 V off, where 0.25 was allowed and predicting no change gives 0.44. That supports a large change's direction, and not its size. The other quantities are unchecked. No measured shift was compared for Ce. Measured with Dy alone, in other stacks: about −0.25 V from a 1 nm cap, of which an unknown share reached the interface (Van Elshocht et al., Journal of Vacuum Science and Technology B 27, 209, 2009).", "limits": "There is no silicon channel, gate metal or fixed charge, and the layer was put at the interface by hand. The potentials have no explicit long-range electrostatics. PET-MAD's energies favour large dipoles more than r²SCAN's do, so it probably exaggerates differences between layers. The slab's free faces can set its gap. The melt's height is fixed by an assumed volume for each oxide, which the added thickness mostly repeats.", "note": "This is one small glass. Its step scatters from glass to glass by 0.6 to 1.2 V, depending on the layer, so only the mean of many is a prediction. A state's shares are as our DFT code divides it among the atoms, and another division would give other shares.", "caution": "Some of these results are doubtful; see the notes after them.", "zero_of_the_shifts": "The blank only adds HfO₂ to HfO₂, which should shift nothing, yet its vacuum step lies 0.26 ± 0.05 V from that of the stack with no layer, for an unknown cause. So the zero of these shifts is unsure by about that much, and those from the blank were mostly more negative than the measured ones.", "threshold_shift_of_all_cells_V": {"mean": -0.515, "standard_error": 0.065, "cells": 123, "mean_from_the_stack_with_no_layer": -0.246}, "left_out_of_the_mean_because": "the gap was under 0.2 eV", "r2SCAN": {"vacuum_step_hafnia_less_silica_eV": 0.015, "slab_gap_eV": 0.041, "highest_filled_state_shares": {"Si": 0.0, "O": 0.96, "Hf": 0.04, "Ce": 0.0, "Dy": 0.0}, "lowest_empty_state_shares": {"Si": 0.0, "O": 0.03, "Hf": 0.0, "Ce": 0.97, "Dy": 0.0}, "threshold_shift_V": -1.541, "largest_force_left_eV_per_angstrom": 0.055, "dopants": {"Ce": {"effective_coordination_number": 4.75, "oxygen_bond_angstrom": 2.268, "share_of_its_oxygens_on_Si": 0.73, "share_of_its_oxygens_on_Hf": 0.27}, "Dy": {"effective_coordination_number": 5.51, "oxygen_bond_angstrom": 2.283, "share_of_its_oxygens_on_Si": 0.43, "share_of_its_oxygens_on_Hf": 0.64}}, "Si_O_Si_bridges": 40, "oxygens_on_one_Si": 16, "O_O_bonds": 0}, "structure_from_the_learned_potentials": {"cell_angstrom": [10.5, 10.5, 30.0], "elements": "Si Si O O Si O Si O Si Si O O O O O O Si O O Si O O Si O O O O O Si O O O O Si O O Si Si O O Si O Si Si O O Si Si O O O O O O Si O O O O O O O Si O O Si O Si Si O O Si O O O Hf Hf O Hf Hf O Hf Hf O O O O O O Hf O O O O O O O O O Hf Hf O O O Hf Hf O O O Hf O O O O Hf O Hf O O Hf Hf O Hf Hf Hf Hf O O O O O Hf O Hf O O O O O Hf O O O Hf O Ce Dy O Ce Dy O Dy O O O O Dy Dy O O O O Dy O O", "tags": "101011110001111000100001101100000001100111100011101010011100011000010001112212221112122122111221222121121112122221211122121121211122221121211122111111111111111111111", "positions_angstrom": [[1.124, 4.001, 12.154], [3.743, 7.962, 6.479], [10.264, 3.963, 13.059], [6.683, 7.696, 8.374], [9.494, 8.342, 12.506], [1.278, 7.667, 9.906], [6.852, 10.039, 12.703], [2.663, 5.543, 9.387], [7.82, 4.75, 7.532], [2.595, 2.684, 7.809], [5.491, 1.182, 6.646], [5.131, 5.694, 13.082], [3.893, 7.338, 11.277], [7.038, 2.672, 11.519], [6.698, 0.013, 11.107], [7.615, 5.301, 9.051], [2.109, 6.927, 8.789], [10.08, 1.79, 8.645], [6.251, 6.682, 10.825], [6.416, 6.373, 9.259], [4.412, 10.348, 8.608], [3.906, 3.559, 8.128], [4.159, 0.345, 7.071], [7.384, 0.709, 13.632], [7.991, 8.849, 12.955], [9.396, 4.462, 7.369], [6.115, 3.473, 14.461], [4.557, 1.477, 11.193], [6.806, 7.455, 6.762], [1.114, 6.364, 7.657], [6.284, 1.548, 9.142], [2.072, 2.208, 9.245], [2.573, 7.153, 5.627], [4.028, 4.717, 9.249], [5.128, 5.672, 8.596], [0.572, 3.882, 10.552], [10.337, 8.394, 9.768], [6.64, 1.864, 7.576], [7.368, 5.939, 6.507], [2.266, 2.772, 12.212], [0.744, 0.043, 11.394], [9.855, 7.296, 13.633], [6.684, 0.251, 16.802], [9.496, 8.738, 6.834], [3.752, 9.564, 6.179], [1.523, 3.654, 7.135], [3.258, 1.507, 12.26], [0.546, 2.406, 9.849], [4.526, 4.623, 10.799], [0.493, 5.216, 5.439], [7.72, 5.29, 13.662], [6.892, 3.44, 7.299], [0.01, 8.993, 15.975], [9.544, 8.254, 8.396], [1.056, 6.641, 6.065], [9.405, 7.864, 10.962], [0.339, 9.907, 9.961], [2.379, 0.164, 11.597], [3.296, 7.754, 8.044], [2.926, 1.389, 6.918], [8.011, 1.134, 7.179], [0.155, 1.525, 11.186], [4.878, 6.072, 11.535], [10.473, 7.84, 5.882], [5.292, 7.533, 6.147], [9.605, 1.288, 7.151], [10.063, 10.273, 6.769], [6.191, 1.593, 10.76], [0.107, 3.94, 6.431], [7.954, 8.522, 6.292], [10.096, 2.412, 6.043], [6.227, 5.085, 14.246], [5.02, 3.941, 19.006], [8.583, 5.022, 20.236], [1.913, 4.028, 22.744], [8.633, 0.527, 24.126], [7.061, 0.581, 20.191], [4.631, 7.533, 22.55], [3.386, 0.529, 24.135], [6.047, 2.279, 23.025], [10.187, 4.434, 18.256], [1.698, 8.386, 16.564], [3.582, 2.754, 19.716], [9.884, 4.032, 22.54], [2.294, 1.033, 19.758], [9.882, 0.53, 22.543], [4.682, 2.283, 24.502], [6.089, 9.327, 20.952], [4.632, 0.533, 22.548], [0.8, 5.779, 23.025], [9.988, 7.403, 19.092], [8.729, 6.621, 16.023], [0.424, 2.386, 20.955], [9.881, 7.531, 22.54], [1.912, 7.531, 22.745], [6.419, 0.176, 18.421], [9.93, 2.282, 24.5], [7.49, 9.28, 24.549], [7.489, 5.775, 24.554], [8.943, 8.002, 20.553], [6.047, 9.279, 23.027], [9.035, 3.632, 15.447], [7.315, 4.046, 17.916], [2.239, 2.28, 24.561], [1.662, 7.569, 19.608], [1.96, 0.913, 17.706], [3.3, 4.398, 16.212], [2.24, 9.28, 24.56], [0.71, 9.068, 20.909], [3.384, 7.53, 24.137], [7.162, 0.529, 22.734], [4.632, 4.037, 22.55], [1.912, 0.53, 22.747], [3.649, 7.482, 19.741], [0.799, 2.279, 23.029], [8.197, 2.208, 19.69], [6.863, 3.869, 19.929], [0.981, 5.461, 15.522], [9.931, 9.276, 24.5], [8.636, 7.526, 24.126], [0.284, 0.496, 20.285], [7.488, 2.277, 24.548], [5.444, 7.478, 20.425], [1.6, 4.476, 17.303], [0.798, 9.279, 23.028], [9.633, 5.364, 14.623], [7.162, 4.029, 22.735], [1.067, 2.566, 16.859], [1.722, 9.219, 18.418], [5.839, 2.189, 20.814], [7.158, 7.527, 22.742], [3.384, 4.029, 24.136], [9.931, 5.777, 24.497], [8.635, 4.027, 24.124], [0.871, 5.919, 20.89], [2.083, 3.989, 19.318], [4.682, 5.78, 24.512], [10.482, 0.847, 18.41], [2.239, 5.78, 24.556], [10.456, 4.257, 20.3], [2.697, 10.201, 16.279], [5.993, 5.65, 20.943], [4.684, 9.282, 24.506], [6.045, 5.777, 23.033], [1.752, 6.63, 17.794], [4.43, 9.353, 10.557], [9.237, 2.444, 17.342], [3.692, 1.119, 13.714], [3.092, 5.806, 14.568], [5.27, 3.457, 16.71], [5.524, 5.68, 15.556], [8.544, 8.702, 15.385], [5.563, 1.237, 16.167], [0.019, 9.652, 12.536], [3.061, 7.833, 15.094], [2.006, 5.257, 12.709], [8.495, 5.966, 18.058], [8.001, 2.8, 13.504], [8.796, 9.962, 20.301], [3.631, 2.105, 17.881], [8.226, 0.649, 16.523], [6.435, 9.313, 16.034], [4.451, 10.064, 14.958], [7.314, 7.443, 19.452], [5.382, 9.395, 12.924]]}, "structure_after_r2SCAN": {"cell_angstrom": [10.5, 10.5, 30.0], "elements": "Si Si O O Si O Si O Si Si O O O O O O Si O O Si O O Si O O O O O Si O O O O Si O O Si Si O O Si O Si Si O O Si Si O O O O O O Si O O O O O O O Si O O Si O Si Si O O Si O O O Hf Hf O Hf Hf O Hf Hf O O O O O O Hf O O O O O O O O O Hf Hf O O O Hf Hf O O O Hf O O O O Hf O Hf O O Hf Hf O Hf Hf Hf Hf O O O O O Hf O Hf O O O O O Hf O O O Hf O Ce Dy O Ce Dy O Dy O O O O Dy Dy O O O O Dy O O", "tags": "101011110001111000100001101100000001100111100011101010011100011000010001112212221112122122111221222121121112122221211122121121211122221121211122111111111111111111111", "positions_angstrom": [[1.031, 4.04, 12.107], [3.743, 7.962, 6.479], [10.175, 3.994, 13.006], [6.683, 7.696, 8.374], [9.423, 8.362, 12.47], [1.272, 7.67, 9.903], [6.729, 10.024, 12.658], [2.66, 5.538, 9.374], [7.82, 4.75, 7.532], [2.595, 2.684, 7.809], [5.491, 1.182, 6.646], [4.998, 5.821, 13.072], [3.849, 7.388, 11.159], [6.965, 2.684, 11.501], [6.583, -0.002, 11.061], [7.615, 5.301, 9.051], [2.109, 6.927, 8.789], [10.08, 1.79, 8.645], [6.212, 6.705, 10.819], [6.416, 6.373, 9.259], [4.412, 10.348, 8.608], [3.906, 3.559, 8.128], [4.159, 0.345, 7.071], [7.131, 0.712, 13.604], [7.92, 8.899, 12.902], [9.396, 4.462, 7.369], [5.885, 3.513, 14.344], [4.485, 1.477, 11.137], [6.806, 7.455, 6.762], [1.114, 6.364, 7.657], [6.284, 1.548, 9.142], [2.072, 2.208, 9.245], [2.573, 7.153, 5.627], [4.028, 4.717, 9.249], [5.128, 5.672, 8.596], [0.512, 3.899, 10.499], [10.331, 8.396, 9.764], [6.64, 1.864, 7.576], [7.368, 5.939, 6.507], [2.193, 2.804, 12.168], [0.694, 0.052, 11.371], [9.753, 7.292, 13.568], [6.539, 0.304, 16.7], [9.496, 8.738, 6.834], [3.752, 9.564, 6.179], [1.523, 3.654, 7.135], [3.188, 1.549, 12.223], [0.534, 2.415, 9.838], [4.51, 4.644, 10.806], [0.493, 5.216, 5.439], [7.56, 5.293, 13.604], [6.892, 3.44, 7.299], [-0.109, 9.098, 15.823], [9.544, 8.254, 8.396], [1.056, 6.641, 6.065], [9.357, 7.88, 10.929], [0.33, 9.911, 9.934], [2.338, 0.175, 11.558], [3.296, 7.754, 8.044], [2.926, 1.389, 6.918], [8.011, 1.134, 7.179], [0.123, 1.533, 11.169], [4.824, 6.116, 11.506], [10.473, 7.84, 5.882], [5.292, 7.533, 6.147], [9.605, 1.288, 7.151], [10.063, 10.273, 6.769], [6.132, 1.608, 10.743], [0.107, 3.94, 6.431], [7.954, 8.522, 6.292], [10.096, 2.412, 6.043], [6.071, 5.124, 14.208], [4.813, 3.981, 18.908], [8.364, 5.086, 20.122], [1.695, 4.076, 22.611], [8.415, 0.575, 23.993], [6.874, 0.621, 20.109], [4.414, 7.581, 22.417], [3.168, 0.577, 24.002], [5.829, 2.327, 22.892], [9.977, 4.502, 18.148], [1.542, 8.441, 16.468], [3.385, 2.774, 19.615], [9.666, 4.08, 22.407], [2.09, 1.08, 19.642], [9.665, 0.578, 22.41], [4.464, 2.331, 24.369], [5.883, 9.372, 20.815], [4.414, 0.581, 22.415], [0.582, 5.827, 22.892], [9.754, 7.441, 18.972], [8.595, 6.675, 15.93], [0.227, 2.429, 20.828], [9.663, 7.579, 22.408], [1.694, 7.579, 22.612], [6.282, 0.252, 18.312], [9.712, 2.33, 24.367], [7.272, 9.328, 24.416], [7.272, 5.823, 24.422], [8.7, 8.028, 20.434], [5.829, 9.327, 22.894], [8.84, 3.667, 15.385], [7.118, 4.052, 17.823], [2.022, 2.328, 24.428], [1.425, 7.614, 19.505], [1.756, 0.96, 17.602], [3.132, 4.454, 16.179], [2.023, 9.328, 24.427], [0.513, 9.105, 20.782], [3.167, 7.578, 24.004], [6.944, 0.577, 22.601], [4.414, 4.085, 22.417], [1.694, 0.578, 22.614], [3.416, 7.53, 19.61], [0.581, 2.327, 22.896], [8.008, 2.265, 19.629], [6.647, 3.917, 19.844], [0.836, 5.478, 15.411], [9.713, 9.324, 24.367], [8.418, 7.574, 23.994], [0.073, 0.533, 20.177], [7.271, 2.325, 24.416], [5.206, 7.525, 20.297], [1.401, 4.515, 17.249], [0.58, 9.327, 22.896], [9.476, 5.388, 14.562], [6.944, 4.077, 22.602], [0.854, 2.618, 16.766], [1.488, 9.269, 18.3], [5.623, 2.233, 20.698], [6.941, 7.575, 22.609], [3.167, 4.077, 24.003], [9.713, 5.825, 24.364], [8.417, 4.075, 23.992], [0.644, 5.965, 20.753], [1.884, 4.025, 19.227], [4.464, 5.828, 24.379], [10.272, 0.897, 18.312], [2.021, 5.828, 24.423], [10.229, 4.295, 20.202], [2.558, 10.246, 16.196], [5.774, 5.701, 20.809], [4.466, 9.33, 24.373], [5.827, 5.825, 22.9], [1.548, 6.679, 17.669], [4.352, 9.421, 10.596], [9.041, 2.499, 17.298], [3.64, 1.136, 13.655], [2.938, 5.822, 14.54], [5.092, 3.486, 16.669], [5.42, 5.684, 15.556], [8.412, 8.75, 15.341], [5.406, 1.274, 16.07], [-0.041, 9.662, 12.502], [2.944, 7.867, 15.025], [1.926, 5.298, 12.604], [8.259, 6.004, 17.96], [7.8, 2.806, 13.542], [8.59, 9.991, 20.186], [3.432, 2.152, 17.77], [8.073, 0.696, 16.384], [6.282, 9.352, 15.959], [4.309, 10.068, 14.938], [7.087, 7.48, 19.31], [5.252, 9.342, 12.802]]}, "notes_on_the_results": {"known_limit": "Where our DFT code holds a lanthanide's 4f shell in the core, it uses pslibrary's PAW files with an added f projector. That projector was set by agreement with VASP, so a repeat in VASP isn't wholly independent. "}, "run_times": ["melt and quench of 2 cells with the learned potential PET-MAD, 64 runs (165 atoms): 2,135 to 6,013 s each on 4 vCPUs (AMD EPYC, Intel Xeon).", "r²SCAN relaxation in our DFT code, 128 runs (165 atoms): 300 to 4,334 s each on 16 vCPUs (AMD EPYC, Intel Xeon).", "HSE06 single point in our DFT code, 4 runs (165 atoms): 596 to 1,143 s each on 16 vCPUs (AMD EPYC, Intel Xeon)."]}